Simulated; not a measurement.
{"formula": "MgZn3O4", "space_group": "Pmn2_1", "property": "thermal expansion", "method": {"name": "the quasi-harmonic approximation to first order (Grüneisen's relation), by finite displacements in r²SCAN", "program": "The DFT code for the forces and stresses, with our own scripts for the phonons and their sums", "known_error": "In our test of r²SCAN on 31 insulators without moments, mostly simple and all bonded in three dimensions, the mean coefficient near 300 K was typically 9% from the measured one, and nine in ten were within 20%, while the seven whose axes were compared, all uniaxial, were typically 1 × 10⁻⁶/K off along an axis and 4 at worst, which a crystal that expands more may exceed."}, "notes": ["The phonons are frozen waves at one special wavevector, in a supercell of 64 atoms, with the crystal pulled and pushed by up to 0.8%.", "The modes and the stiffness are kept as at 0 K, so above 300 K a real crystal's coefficient usually rises further than these do.", "The full quasi-harmonic approximation, which lets the crystal soften as it swells and here, as a simplification, takes each frequency as a straight line in the strain, tends to overshoot in insulators.", "The listed modes are at the volume of 0 K, and their Grüneisen parameters are for pressure from all sides. A single mode's is less sure than a group's, above all at a low frequency.", "Left out are defects, melting and other changes of phase, and any anharmonicity beyond the modes' shift with strain.", "A mean coefficient is over the directions, and at one temperature unless a range is named. The bulk moduli are Reuss's bound. Those at 0 and 300 K are the static lattice's at those temperatures' volumes, so they have only the softening that comes from swelling. The modes are grouped by frequency, and their Grüneisen parameters are weighted by heat capacity. Those, the thermal pressures and any compliances are at the volume of 0 K with zero-point motion, and the mean coefficient is the thermal pressure over three times the modulus there.", "Wavevectors q are in the reciprocal axes of the conventional cell.", "The remaining notes are on the crystal's structure and ground state.", "The gap of an oxide of Zn, Cd, In or tetravalent Sn in r²SCAN is often half the real one."], "caution": "Some of these results are doubtful; see the notes after them.", "structure": {"cell": {"a": 6.486, "b": 5.617, "c": 5.187}, "sites": [["Mg", "2a", 0, 0.1659, 0], ["Zn", "2a", 0, 0.8307, 0.4997], ["Zn", "4b", 0.2499, 0.3342, 0.5], ["O", "2a", 0, 0.1657, 0.6195], ["O", "2a", 0, 0.8339, 0.1175], ["O", "4b", 0.2487, 0.3326, 0.1178]], "relaxed_in": "r²SCAN", "starting_structure": "a calculated one from the Alexandria database"}, "values": {"mean_linear_expansion_at_300_K_1e-6_per_K": 4.4, "expansion_by_axis_at_300_K_1e-6_per_K": {"a": 5.7, "b": 5.0, "c": 2.4}, "thermal_pressure_by_axis_at_300_K_MPa_per_K": {"a": 2.0, "b": 1.9, "c": 1.6}, "compliances_at_0_K_per_TPa": {"S11": 8.15, "S22": 8.16, "S33": 7.44, "S12": -3.49, "S13": -2.4, "S23": -2.4}, "mean_linear_expansion_by_temperature_1e-6_per_K": {"100 K": null, "200 K": 2.5, "300 K": 4.4, "400 K": 5.3, "500 K": 5.8, "700 K": 6.3, "1000 K": 6.6, "1300 K": 6.7}, "mean_linear_expansion_from_300_to_1000_K_1e-6_per_K": 6.0, "fully_quasi_harmonic_expansion_at_300_K_1e-6_per_K": 4.4, "mean_gruneisen_parameter_at_300_K": 0.66, "mean_frequency_by_third_of_the_modes_cm-1": {"lowest": 130, "middle": 356, "highest": 524}, "gruneisen_parameter_by_third_of_the_modes": {"lowest": -0.4, "middle": 1.3, "highest": 1.5}, "part_of_mean_expansion_by_third_of_the_modes_1e-6_per_K": {"lowest": -1.0, "middle": 2.8, "highest": 2.6}, "thermal_pressure_at_300_K_MPa_per_K": 1.8, "zero_point_swelling_percent_of_volume": 0.76, "volume_at_300_K_Å3_per_atom": 11.91, "density_at_300_K_g_per_cm3": 4.96, "static_bulk_modulus_GPa": 143, "bulk_modulus_at_0_K_GPa": 139, "bulk_modulus_at_300_K_GPa": 139, "heat_capacity_at_constant_pressure_at_300_K_J_per_K_mol_atoms": 19.6, "specific_heat_at_300_K_J_per_g_K": 0.553, "calculated_wavevectors": [{"at": "q = (1/4, 1/4, 1/4)", "modes_as_cm-1_and_gruneisen_parameter": [[73, -0.9], [76, -0.8], [99, -1.1], [104, -1.0], [107, -0.9], [114, -0.7], [119, -0.7], [126, -0.5], [136, -0.1], [141, 0.2], [145, 0.1], [150, -0.1], [162, -0.1], [168, 0.1], [175, 0.07], [183, 0.23], [194, 0.32], [226, 0.99], [289, 0.92], [292, 0.9], [300, 0.89], [304, 0.88], [312, 0.99], [315, 1.02], [412, 1.87], [416, 1.83], [426, 1.84], [431, 1.9], [433, 1.78], [440, 1.83], [447, 1.72], [454, 1.76], [465, 1.71], [471, 1.62], [483, 1.76], [492, 1.7], [502, 1.67], [506, 1.72], [512, 1.65], [515, 1.67], [526, 1.36], [532, 1.39], [541, 1.39], [545, 1.43], [549, 1.46], [564, 1.29], [579, 1.31], [604, 1.25]]}]}, "ground_state": {"method": "r²SCAN", "program": "dft", "energy_above_hull_meV_per_atom": 24, "magnetic_order": "none"}, "notes_on_the_results": {"notes": ["As a check, another set that samples the zone more coarsely (one special wavevector, in a supercell of 64 atoms) gives a mean coefficient of 4.6 × 10⁻⁶/K and a mean Grüneisen parameter of 0.71, both at 300 K. Along an axis the two sets' coefficients differ by up to 0.9 × 10⁻⁶/K. Both sets were chosen by the learned potentials PET-OMAD and PET-MAD, which give 3.8 and 4.3 × 10⁻⁶/K for the mean coefficient at 300 K, on structures that the potentials relaxed and DFT didn't.", "At 100 K these wavevectors give a mean coefficient of −0.2 × 10⁻⁶/K, which may be far off and isn't counted as a result, since they stand poorly for the lowest modes.", "In the coarser set of wavevectors, the Grüneisen parameters of the groups of modes differ by up to 0.13, and their mean frequencies by up to 2%.", "Modes with a negative Grüneisen parameter, which stiffen as the crystal swells, take 1.2 × 10⁻⁶/K from the mean coefficient, which is 21% of what the rest adds. In the coarser set that share is 18%. They lie at 102 cm⁻¹ on average, with 80% of their kinetic energy on Zn.", "In DFT the crystal has no imaginary mode at the wavevectors that were calculated for these numbers, near the volume that zero-point motion gives it. It is stable throughout the zone in the learned potentials PET-OMAD, PET-MAD and PET-OMat, on structures that the potentials relaxed and DFT didn't.", "A separate calculation of its harmonic spectrum, by frozen waves, found no imaginary mode at its own wavevectors."]}, "run_times": {"this_property": ["The learned potential PET-OMAD, relaxation, and quasi-harmonic phonons in supercells (16-atom unit cell): 2.9 min on 4 vCPUs (AMD EPYC).", "The learned potential PET-MAD, relaxation, and quasi-harmonic phonons in supercells (16-atom unit cell): 3.4 min on 4 vCPUs (AMD EPYC).", "The learned potential PET-OMat, relaxation, and quasi-harmonic phonons in supercells (16-atom unit cell): 1.8 min on 4 vCPUs (Intel Xeon).", "r²SCAN single point, 42 runs (16 atoms, 120 k-points): 18 to 25 s each on 4 vCPUs (AMD EPYC), summing to 14 min.", "r²SCAN single point, 360 runs (64 atoms): from 22 s to 74 s (both of those: 32 k-points) on 16 vCPUs (AMD EPYC), summing to 3.9 h.", "Together these used 63 vCPU-hours."]}}